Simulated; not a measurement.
{"formula": "Nb2Ru3Ge2", "space_group": "R3m", "property": "Seebeck coefficient against doping and temperature", "of": {"carriers": "holes"}, "method": {"name": "Boltzmann equation at a constant relaxation time, on r²SCAN's bands with spin–orbit coupling", "program": "The DFT code and BoltzTraP2 26.3.1", "known_error": "In our tests on 18 doped crystals with gaps under 1 eV in r²SCAN, it missed 76 measured coefficients by 24 μV/K in the median, and nine in ten by under 100."}, "notes": ["BoltzTraP2 interpolated the bands from 218 k-points that symmetry leaves distinct, and misses further points near the edges by about 1 meV.", "In an intermetallic compound of a transition metal, HSE06 can make the gap far too wide.", "The undoped values hang on the gap, and the coefficient above all on the assumption that electrons and holes have the same relaxation time.", "Each mass is that of one parabolic band with as many holes and the same conductivity or Seebeck coefficient. Those are of the holes alone, and count the undoped crystal's own among them.", "The values without an axis are for grains of all orientations side by side.", "While one sign of carrier conducts, the coefficient depends on how the relaxation time changes with energy, and not on its length. The second set of values has scattering in proportion to the density of states, which in doped crystals missed measurements by more, nearly always falling short, and sometimes had the wrong sign.", "Doping only moves the Fermi level in the static crystal's bands, which is crude at 10²¹ per cm³. Phonon drag and polarons are left out, and whether the crystal can be so doped or so heated isn't calculated.", "The remaining notes are on the crystal's structure and ground state.", "In an intermetallic compound, boride, carbide or silicide of a transition metal, the gap in r²SCAN can be too wide as well as too narrow."], "caution": "Some of these results are doubtful; see the notes after them.", "values": {"net_doping_per_cm3": [1e+18, 1e+19, 1e+20, 1e+21], "seebeck_coefficient_microvolt_per_K": {"300 K": [455, 326, 164, 54], "600 K": [-81, 144, 254, 109], "900 K": [-70, -30, 220, 155]}, "seebeck_coefficient_with_scattering_by_density_of_states_microvolt_per_K": {"300 K": [321, 229, 86, 28], "600 K": [-210, -76, 157, 50], "900 K": [-171, -161, 23, 72]}, "seebeck_coefficient_by_axis_microvolt_per_K": {"a": {"300 K": [471, 321, 159, 53], "600 K": [-4, 206, 250, 104], "900 K": [-12, 30, 240, 150]}, "c": {"300 K": [308, 381, 208, 64], "600 K": [-257, -84, 278, 130], "900 K": [-191, -169, 134, 179]}}, "conductivity_over_relaxation_time_1e18_per_ohm_m_s": {"300 K": [0.045, 0.42, 3.9, 33], "600 K": [0.68, 0.7, 3.6, 31], "900 K": [2.9, 2.8, 4.0, 28]}, "conductivity_over_relaxation_time_by_axis_1e18_per_ohm_m_s": {"a": {"300 K": [0.061, 0.57, 5.2, 42], "600 K": [0.71, 0.82, 4.7, 39], "900 K": [2.9, 2.9, 4.8, 35]}, "c": {"300 K": [0.013, 0.11, 1.3, 16], "600 K": [0.62, 0.45, 1.5, 16], "900 K": [2.8, 2.5, 2.3, 16]}}, "undoped_seebeck_coefficient_microvolt_per_K": {"300 K": -184, "600 K": -106, "900 K": -74}, "undoped_seebeck_coefficient_with_scattering_by_density_of_states_microvolt_per_K": {"300 K": -313, "600 K": -219, "900 K": -172}, "undoped_seebeck_coefficient_by_axis_microvolt_per_K": {"a": {"300 K": -56, "600 K": -32, "900 K": -17}, "c": {"300 K": -483, "600 K": -268, "900 K": -193}}, "undoped_conductivity_over_relaxation_time_1e18_per_ohm_m_s": {"300 K": 0.021, "600 K": 0.7, "900 K": 2.9}, "undoped_conductivity_over_relaxation_time_by_axis_1e18_per_ohm_m_s": {"a": {"300 K": 0.022, "600 K": 0.72, "900 K": 2.9}, "c": {"300 K": 0.018, "600 K": 0.66, "900 K": 2.8}}, "undoped_carriers_of_each_sign_per_cm3": {"300 K": 1.6e+17, "600 K": 6e+18, "900 K": 2.8e+19}, "fermi_level_below_the_valence_band_top_eV": {"300 K": [-0.08, -0.02, 0.06, 0.22], "600 K": [-0.14, -0.11, 0.01, 0.2], "900 K": [-0.16, -0.15, -0.06, 0.17]}, "conductivity_mass_in_electron_masses": {"300 K": [0.67, 0.67, 0.72, 0.85], "600 K": [0.76, 0.77, 0.78, 0.9], "900 K": [0.87, 0.87, 0.88, 1.0]}, "seebeck_mass_in_electron_masses": {"300 K": [1.2, 1.3, 1.5, 1.8], "600 K": [1.6, 1.6, 1.7, 2.0], "900 K": [1.9, 1.9, 1.9, 2.2]}, "highest_power_factor_over_relaxation_time_1e10_W_per_m_K2_s": {"300 K": 13, "600 K": 37, "900 K": 68}, "doping_at_that_power_factor_per_cm3": {"300 K": 3e+20, "600 K": 9e+20, "900 K": 1e+21}, "seebeck_coefficient_at_that_power_factor_microvolt_per_K": {"300 K": 100, "600 K": 116, "900 K": 155}, "gap_of_these_bands_eV": 0.25}, "structure": {"cell": {"a": 4.29, "c": 20.887}, "sites": [["Nb", "3a", 0, 0, 0], ["Nb", "3a", 0, 0, 0.4899], ["Ru", "3a", 0, 0, 0.1223], ["Ru", "3a", 0, 0, 0.6185], ["Ru", "3a", 0, 0, 0.8713], ["Ge", "3a", 0, 0, 0.2527], ["Ge", "3a", 0, 0, 0.7411]], "relaxed_in": "r²SCAN", "starting_structure": "a calculated one from the Open Quantum Materials Database"}, "ground_state": {"method": "r²SCAN", "program": "dft", "energy_above_hull_meV_per_atom": 0, "magnetic_order": "none"}, "notes_on_the_results": {"notes": ["The undoped crystal's own electrons and holes change the coefficient by 10 μV/K or more up to 10¹⁸ per cm³ at 300 K, up to 10¹⁹ at 600 K and up to 10²⁰ at 900 K, and the second set's often at heavier doping and lower temperature too. Those values, of which some even have their sign reversed, hang on the gap, and on giving electrons and holes the same relaxation time. HSE06 gives these bands a gap of 0.69 eV.", "The bands have a gap of 0.25 eV, against a gap of 0.27 eV without spin–orbit coupling.", "Within 0.3 eV of their top, the valence bands have maxima at Γ (one valley), at Γ (one valley, 0.04 eV lower) and at Γ (one valley, 0.08 eV lower).", "The highest power factor is sought among the dopings of 10¹⁷ to 10²¹ per cm³ that give the coefficient the carriers' own sign, and leave the Fermi level within 0.5 eV of the gap. At 900 K it is still rising at one of those limits."]}, "run_times": {"this_property": ["r²SCAN+SOC single point with band energies, 3 runs (7 atoms, 196 k-points): from 13 s (bands at 48 k-points) to 35 s (bands at 100 k-points) on 16 vCPUs (Intel Xeon), summing to 76 s.", "BoltzTraP2, band interpolation and Boltzmann transport (7 atoms, 16 bands, 218 irreducible k-points): 8 s on 4 vCPUs (AMD EPYC).", "BoltzTraP2, band interpolation and search for valleys (7 atoms, 16 bands, 218 irreducible k-points): 4 s on 4 vCPUs (AMD EPYC).", "Together these used 21 vCPU-minutes."]}}